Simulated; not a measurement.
{"formula": "C5H13NO7", "space_group": "P2_1", "property": "band gap", "method": {"name": "HSE06, without phonons or spin–orbit coupling, but for the values that name the coupling", "program": "dft", "known_error": "In our tests on crystals of molecules or rare-gas atoms, HSE06's gap was 2 to 4.6 eV narrower than our G₀W₀'s and 3.8 narrower than one measured band gap, though 0.3 above one edge of absorption."}, "notes": ["HSE06's band edges were sought on its k-mesh, at points where the ground state's bands lie at or near their edges, and where its own levels pointed to a narrower gap. So a place that symmetry doesn't fix is usually taken from those bands, and is only rough.", "Coordinates of k are in the reciprocal axes of the conventional cell."], "structure": {"cell": {"a": 5.113, "b": 10.991, "c": 7.443, "beta": 95.94}, "sites": [["C", "2a", -0.0055, 0, 0.1752], ["C", "2a", 0.0403, 0.6126, 0.3452], ["C", "2a", 0.076, 0.4988, 0.6312], ["C", "2a", 0.0733, 0.1012, 0.4742], ["C", "2a", 0.3837, 0.2463, 0.9809], ["H", "2a", 0.0151, 0.411, 0.5708], ["H", "2a", 0.0843, 0.5248, 0.1251], ["H", "2a", 0.2123, 0.2542, 0.3968], ["H", "2a", 0.2315, 0.7173, 0.9169], ["H", "2a", 0.2803, 0.075, 0.5016], ["H", "2a", 0.2294, 0.3097, 1.0076], ["H", "2a", 0.2939, 0.8622, 0.9811], ["H", "2a", 0.3378, 0.1551, 0.0245], ["H", "2a", 0.3534, 0.7823, 0.4793], ["H", "2a", 0.389, 0.8074, 0.7853], ["H", "2a", 0.4512, 0.5064, 0.737], ["H", "2a", 0.4088, 0.246, 0.8375], ["H", "2a", 0.4672, 0.3986, 0.5018], ["O", "2a", 0.006, 0.5136, 0.2476], ["O", "2a", 0.0454, 0.2093, 0.3734], ["O", "2a", 0.1521, 0.704, 0.2985], ["O", "2a", 0.1852, 0.5322, 0.9454], ["O", "2a", 0.2222, 0.969, 0.1477], ["O", "2a", 0.3486, 0.5179, 0.6198], ["O", "2a", 0.4901, 0.823, 0.56], ["N", "2a", 0.3656, 0.7867, 0.9185]], "relaxed_in": "r²SCAN+rVV10", "starting_structure": "a measured one from the Crystallography Open Database"}, "values": {"band_gap_eV": 6.33, "gap_type": "indirect", "valence_top_at": "near k = (0.19, 0, −0.43)", "conduction_bottom_at": "Γ", "least_direct_gap_eV": 6.45, "least_direct_gap_at": "zone-boundary point k = (0, 0, 0.5)", "band_gap_with_spin_orbit_eV": 6.33}, "ground_state": {"method": "r²SCAN+rVV10", "program": "dft", "energy_above_hull_meV_per_atom": 124, "band_gap_eV": 5.02, "magnetic_order": "none"}, "notes_on_the_results": {"notes": ["Spin–orbit coupling doesn't change the gap in r²SCAN on this structure, and so is taken not to change HSE06's."]}, "run_times": {"this_property": ["HSE06 single point with band energies (52 atoms, 12 k-points, bands at 5 k-points): 43 s on 16 vCPUs (Intel Xeon).", "r²SCAN single point, 2 runs (52 atoms): 9 s (24 k-points) and 27 s (108 k-points) on 16 vCPUs (Intel Xeon).", "r²SCAN single point with band energies, 3 runs (52 atoms, 24 k-points): from 15 s (bands at 10 k-points) to 29 s (bands at 77 k-points) on 16 vCPUs (Intel Xeon), summing to 64 s.", "r²SCAN+SOC single point with band energies (52 atoms, 24 k-points, with a search for the band edges over many further k-points): 1.9 min on 16 vCPUs (Intel Xeon).", "Together these used 69 vCPU-minutes.", "Of these, the runs added for a study of the band edges with spin–orbit coupling (methods run: r²SCAN, r²SCAN+SOC) used 57 vCPU-minutes.", "A calculation may also rest on runs that weren't added for it."]}}